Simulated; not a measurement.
{"formula": "La2Ag2O2TeSe", "space_group": "P4mm", "property": "point defect", "of": {"defect": "N on Se's site"}, "method": {"name": "r²SCAN supercell at one k-point, searched from several starting structures in PBEsol, corrected for its size, and set against HSE06's band edges", "program": "VASP 6.6.1, with our DFT code for the band edges and the permittivity, and pydefect 0.10.1 for the correction", "known_error": "Twenty-four acceptors' levels were 0.26 eV from measured ones on average, and mostly too deep, and localised holes were up to 0.8 eV too deep; formation energies were 0.5 eV off for Schottky and Frenkel pairs, nearly all in halides, and a like calculation of neutral oxygen vacancies was 0.8 eV off."}, "notes": ["Charges from +1 to −1 were calculated, in a supercell of 64 atoms whose images lie 11.8 Å apart. There, at one mean-value k-point, away from Γ, VASP relaxed eleven defect structures with PBEsol, and then, with r²SCAN, the best at each charge that the defect held. A relaxation stops, often at its first step in the second functional, once it is predicted to gain under 4 meV more in the first or 8 meV in the second, and that gain is counted. One that runs out of steps may have up to 50 meV left. The size correction (after Kumagai and Oba) uses a static permittivity of 17 to 23 by axis.", "N₂ and O₂ are taken as no richer than at 1000 K and 1 bar, and all else is at 0 K.", "Only the nearest neighbours are listed, so longer bonds may be left out.", "The remaining notes are on the crystal's structure and ground state.", "r²SCAN puts Cu's and Ag's filled d levels too high, so such a compound's gap is typically 0.6 to 1.1 eV too narrow, and can close.", "With spin–orbit coupling a gap in r²SCAN is usually too narrow, so it needn't be nearer the real one than the gap without."], "caution": "Some of these results are doubtful; see the notes after them.", "values": {"host_band_gap_eV": 2.05, "stable_charges": [0, -1], "further_charges_may_be_stable": true, "transition_levels": [{"charges": "0/-1", "above_valence_band_eV": 0.35, "below_conduction_band_eV": 1.7}], "formation_energy_with_fermi_level_at_valence_band_top_eV": {"0": 4.84, "-1": 5.19}, "formation_energy_with_fermi_level_in_mid_gap_eV": 4.17, "growth_for_these_energies": {"favours_the_defect": "most", "chemical_potentials_from_elements_at_0_K_eV": {"N": -1.03, "Se": -0.79}, "in_equilibrium_with": ["elemental Ag", "N₂ gas at 1000 K and 1 bar", "solid LaAgOSe from OQMD", "solid La₂O₂Se from the Materials Project"]}, "unpaired_electrons": {"0": 1, "-1": 0}}, "structure": {"cell": {"a": 4.183, "c": 9.701}, "sites": [["Ag", "2c", 0.5, 0, 0], ["La", "1a", 0, 0, 0.3555], ["La", "1b", 0.5, 0.5, 0.5995], ["O", "2c", 0.5, 0, 0.4788], ["Te", "1a", 0, 0, 0.7943], ["Se", "1b", 0.5, 0.5, 0.1888]], "relaxed_in": "r²SCAN", "starting_structure": "a calculated one from the Open Quantum Materials Database"}, "ground_state": {"method": "r²SCAN", "program": "our DFT code", "energy_above_hull_meV_per_atom": 3, "magnetic_order": "none"}, "notes_on_the_results": {"notes": ["Aligned by the mean electrostatic potential, HSE06's valence-band top lies 0.32 eV below r²SCAN's, and its conduction-band bottom 0.10 eV above r²SCAN's, whose gap is 1.62 eV with the supercell's settings. These values leave out spin–orbit coupling, which narrows the ground state's gap by 0.19 eV. Unless it is said below, a deep level stays put while those edges move, so its depth changes by that edge's shift.", "At the level (0/−1) the hole is localised on and around one N (one with 3 Ag and 2 La neighbours). Its energy is taken from the orbital that it empties, in the distorted cell with that orbital filled, since r²SCAN would spread it out, and moves with the valence-band top from r²SCAN to HSE06. In our tests holes that spread this far over their neighbours came out 0.2 to 0.3 eV too deep in a cell of the usual size. So this acceptor may really be shallow. It isn't known whether the defect can turn positive, since no starting structure put a second hole into the first one's distortion.", "At a charge of −1, it has 3 Ag at 2.21 to 2.41 Å and 2 La at 2.62 Å, where Se had 4 Ag at 2.78 Å and 4 La at 3.37 Å (of which 1 Ag is now 3.94 Å away and 2 La are now 3.86 Å away), and lies 0.8 Å off the site, and 2 Ag atoms have moved 0.7 to 1.0 Å towards the defect's site. At a charge of 0 the defect has the localised hole. 34% of its orbital is on one N, with 15% on one Ag and 8% on one Se nearby. The N's 3 bonds to Ag, of 2.21 to 2.41 Å, change by between −0.06 and +0.03 Å, and its 2 bonds to La, of 2.62 Å, lengthen by between 0.12 and 0.16 Å.", "These energies put the crystal 3 meV per atom above its competing phases of other formulas, which is within the functional's error, so it is taken as level with them, which narrows the chemical potentials' range or fixes them.", "The following capture's numbers are only for information, and aren't settled, since the carrier is loosely trapped, and in GaN such a one's emission came out 0.8 eV too low. At a charge of 0 the defect can capture an electron from the conduction-band bottom, which frees 1.70 eV. The atoms then move, by 5.3 amu^½ Å in mass-weighted distance, and give 0.38 eV to phonons, so the emission peaks at 1.32 eV. Of that relaxation, 0.14 eV is the correction for the cell's size, mostly for the ions' polarisation beyond it. The motion and its forces are only those within the cell. By the forces that set off that motion, the phonons' mean energy is 20 meV, and so the Huang–Rhys factor is 19. That makes the band 0.20 eV wide at half its height in the cold, and 0.34 eV at 300 K. The two states' parabolas cross 1.2 eV up, which is the classical barrier to capture without light. Any error in HSE06's gap passes into these energies."]}, "run_times": {"this_property": ["Our DFT code, r²SCAN single point (8 atoms, 64 k-points): 11 s on 4 vCPUs (AMD EPYC).", "Our DFT code, HSE06 single point with band energies (8 atoms, 64 k-points, bands at 1 k-point): 46 s on 16 vCPUs (AMD EPYC).", "Our DFT code, r²SCAN single point with band energies (8 atoms, 147 k-points, bands at 4 k-points): 12 s on 4 vCPUs (AMD EPYC).", "Our DFT code, r²SCAN DFPT Γ-point phonons, permittivity and Born charges with their ground state (8 atoms, 100 k-points, further k-points of its own for the field's response): 39 s on 16 vCPUs (AMD EPYC).", "pydefect, finite-size charge corrections, 12 runs: 2 to 3 s each on 4 vCPUs (AMD EPYC), summing to 25 s.", "Its runs, timed or not, include those on the perfect crystal, and any on an element, but not those behind its hull of competing phases."]}}